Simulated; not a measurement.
{"property": "capture of carriers at a defect's level", "host": "diamond", "formula": "C", "space_group": "Fd-3m", "defect": "an interstitial N", "symbol": "N_i", "level": "(0/-1)", "series": ["Capture at the levels of N_i in diamond", "Capture at the (0/-1) level of N_i in diamond, alone and with a neighbouring defect", "Capture at the (0/-1) level of interstitials in diamond", "Capture at the (0/-1) level of interstitial N, in several hosts"], "method": "Every value is calculated by DFT, and not measured, in our plane-wave PAW DFT code. Each is under its method's name: the screened hybrid HSE06; DD-r²SCAN, which is r²SCAN with a share of 1/ε∞ = 0.173 of unscreened exact exchange; the middle-range hybrid HISS; or plain r²SCAN, whose gap is too narrow. The cell has 216 sites, on r²SCAN's lattice, with a shifted 2×2×2 k-mesh and smooth cutoffs centred on 480 eV (HSE06 and HISS) and 510 eV (DD-r²SCAN and r²SCAN). Each charge's start came from a search of many sites, shapes and spins in r²SCAN and HSE06. HSE06 relaxed those starts. To find two states that a downhill path joins, one charge's structure is then given the other charge and relaxed. Each method relaxed both states at those spins, and followed each along the line through the minima, with closed shells kept unpolarised. Lower electronic states were searched for at both minima's structures, and not at the other points. The points take a looser SCF tolerance than the default, which moved a test's energy by under 0.2 meV. Where the carrier leaves its orbital on the defect, the difference of the two curves is extended as a straight line. Levels have Kumagai and Oba's correction (Phys. Rev. B 89, 195205), and count from that method's own band edges. Cross-sections follow Alkauskas, Yan and Van de Walle (Phys. Rev. B 90, 075202), on each method's anharmonic curves. All take HSE06's electron–phonon coupling with the bands within 26 meV of the edge, uncorrected for the cell's charge, and a point charge's Sommerfeld factor at HSE06's harmonic mean mass. That analysis is by our own code. There is no spin–orbit coupling, dispersion term, vibrational entropy or narrowing of the gap by vibrations.", "lab_check": {"result": "This kind missed most of the marks that were set before it was compared with measurements. Only its levels passed. The figures are HSE06's, mostly for Si, Ge and GaN, and no gate oxide or silicon nitride was checked.", "levels": "Passed in HSE06 and DD-r²SCAN, and missed in the other two. 55 of 57 were found, and missed by 0.13 eV on average (10% of the gap), and by up to 0.67. DD-r²SCAN's missed by 0.13, HISS's by 0.18 and r²SCAN's by 0.28. Differences within a host missed by 0.14 eV, which is 90% of their mean size, though those over 0.2 eV had the right sign in 93% of pairs. The only three in oxides (Ga₂O₃ and ZnO) were all about 0.4 eV too shallow (34 to 71% of their depth). HSE06's gaps of GaN and AlN are 8% too narrow, and the other hybrids' 5 to 16% too wide. Oxides' gaps may be further off.", "relaxation_energies": "Missed. 20 were too large by 0.17 eV on average (53% of the measured mean), as an offset and not a factor, and the other hybrids' were larger still. In GaN about 0.07 eV of that comes from how the measured ones are defined. Changes within a host were good to 28%, and those over 0.1 eV had the right sign in 96% of pairs. Ten phonon energies were 37% too low, largely as they leave out the ions beyond the cell.", "light": "Missed. All 16 energies were too low, by 0.45 eV on average (17%; DD-r²SCAN's missed by 12% and HISS's by 11%) and by up to 1.3 in ZnO, though changes over 0.2 eV within a host all had the right sign. Ten widths in GaN were within 11% on average, but their order was unreliable.", "cross_sections": "Missed badly. 30 of 44 got a value. The 16 that release under three times their relaxation energy were off by a median factor of 10, and by up to 10⁵. The other 14 were off by a median factor of about 6,000, and by up to 10¹⁰ or more, nearly all too low, as were all 7 at attractive centres.", "barriers": "Missed. The cross-sections' own had a value for only 11, which missed by 0.02 eV on average, or as much as their size. Of the 16 classical barriers on the curves, 8 were under 0.1 eV, and the rest were 0.12 to 2.3 eV. So a high barrier or a small cross-section here doesn't show that the real capture is slow."}, "known_error": "A random sample, of 69 levels of 25 defects, was repeated in HSE06 in a cell about twice as large, at one k-point. In gaps over 2 eV the levels moved by 0.3% of the gap on average, the relaxation energies by 1.5% of their mean and the barriers by 5% of theirs. In narrower gaps those were 1.3%, 7% and 27%, the last mostly in a few cases. Cross-sections typically moved under twofold, but at worst by over 10⁵ (in Ge). By the later, fuller set of those repeats, about one in nine distances between the minima, and one in seven Huang–Rhys factors, moved by 10% or more. Searching 26 crossings in all coordinates changed their barriers by about 20% of their mean, and lowered 5 by over 0.1 eV. In a small cell, VASP's HSE06 repeated 172 sums of the two relaxation energies to 0.3% of their mean in the wider gaps, and to 0.5% in the narrower. In one more it ended in another electronic state, and was 55% higher. A barrier that rests on an extended curve is rough. Searching 47 defects again, with three times the random moves, found a state that was over 0.1 eV lower at 5 of their 154 stable charges (3%), all in oxides.", "definitions": "Q is the mass-weighted distance along the straight line from the higher charge's minimum (x = 0) to the lower's (x = 1). A charge's relaxation energy is its energy at the other's structure above its own minimum. Its phonon energy is from the cell's curvature along Q about that minimum, and its Huang–Rhys factor counts the phonons in its relaxation. A barrier on the curves is the least classical energy at which the two states meet, with the carrier at its band's edge. Tunnelling or a crossing off the line can make a real activation energy far lower, and a repulsive centre's field adds to it. Marcus's is (released − λ)²/4λ, for the mean relaxation energy λ, where the two are within twofold. A capture is inverted if it releases more than the final charge's relaxation energy. Light's energies are vertical ones, between the level and that band's edge. They're given where they lie in the gap and both charges keep the carrier on the defect, and don't show that it glows. A width is at half height, for a Gaussian. It takes one vibration along the line for all those in the cell, and so is narrower than they would give wherever soft and stiff ones both take part. A cross-section is for direct capture by many phonons alone, into one final structure, and is the coefficient over √(3kT/m), with the density-of-states mass. It leaves out capture through excited or hydrogen-like states, other vibrations, Auger capture and light, so a real one can be far larger. The carrier is taken to be in its band, though many oxides trap holes by themselves. A host's atom between the sites, with an empty site beside it, has sometimes just swung aside by about 1 Å, with its bonds whole. A small v is a vacancy.", "band_gap_eV": {"HSE06": 5.3, "DD-r²SCAN": 5.59, "HISS": 6.02, "r²SCAN": 4.36}, "level_above_valence_band_eV": {"HSE06": 4.02, "DD-r²SCAN": 4.27, "HISS": 4.59, "r²SCAN": 3.5}, "distance_between_the_minima_u½Å": {"HSE06": 0.24, "DD-r²SCAN": 0.24, "HISS": 0.24, "r²SCAN": 0.24}, "longest_move_of_an_atom_Å": {"HSE06": 0.02, "DD-r²SCAN": 0.02, "HISS": 0.02, "r²SCAN": 0.02}, "states": [{"charge": 0, "net_spin_μB": 1, "structure_in_HSE06": "One N lies 0.65 Å from a 4-fold site of C, with 3 C at 1.27 to 1.38 Å. Of the host's other atoms, these have drawn apart: C–C from 1.54 to 2.17 Å and C–C from 1.54 to 2.17 Å.", "relaxation_energy_eV": {"HSE06": 0.06, "DD-r²SCAN": 0.06, "HISS": 0.06, "r²SCAN": 0.06}, "phonon_energy_meV": {"HSE06": 92, "DD-r²SCAN": 94, "HISS": 95, "r²SCAN": 92}, "Huang_Rhys_factor": {"HSE06": 0.65, "DD-r²SCAN": 0.66, "HISS": 0.64, "r²SCAN": 0.64}}, {"charge": -1, "net_spin_μB": 0, "structure_in_HSE06": "One N lies 0.66 Å from a 4-fold site of C, with 3 C at 1.27 to 1.37 Å. Of the host's other atoms, these have drawn apart: C–C from 1.54 to 2.18 Å and C–C from 1.54 to 2.18 Å.", "relaxation_energy_eV": {"HSE06": 0.06, "DD-r²SCAN": 0.06, "HISS": 0.06, "r²SCAN": 0.06}, "phonon_energy_meV": {"HSE06": 91, "DD-r²SCAN": 93, "HISS": 94, "r²SCAN": 91}, "Huang_Rhys_factor": {"HSE06": 0.64, "DD-r²SCAN": 0.65, "HISS": 0.64, "r²SCAN": 0.63}}], "electron_capture": {"reaction": "N_i(0) + e⁻ → N_i(-1)", "centre": "neutral", "energy_released_eV": {"HSE06": 1.27, "DD-r²SCAN": 1.31, "HISS": 1.43, "r²SCAN": 0.86}, "barrier_on_the_curves_eV": {"HSE06": "over 2.5", "DD-r²SCAN": "over 2.5", "HISS": "over 2.5", "r²SCAN": "over 2.5"}, "Marcus's_barrier_eV": {"HSE06": "over 2.5", "DD-r²SCAN": "over 2.5", "HISS": "over 2.5", "r²SCAN": "over 2.5"}, "emitted_light_eV": {"HSE06": 1.22, "DD-r²SCAN": 1.25, "HISS": 1.37, "r²SCAN": 0.81}, "its_width_at_0_K_eV": {"HSE06": 0.17, "DD-r²SCAN": 0.18, "HISS": 0.18, "r²SCAN": 0.17}, "absorbed_light_that_frees_the_carrier_eV": {"HSE06": 1.33, "DD-r²SCAN": 1.38, "HISS": 1.49, "r²SCAN": 0.92}, "doubts_on_the_cross_section": "In HSE06 the capture releases over three times its relaxation energy, where one vibration gives far too little, and other routes usually take over.", "direct_multiphonon_cross_section_at_300_K_cm²": {"HSE06": "under 1e-24", "DD-r²SCAN": "under 1e-24", "HISS": "under 1e-24", "r²SCAN": 6.7e-23}, "in_HSE06": {"coupling_eV_per_u½Å": 0.017, "coupling_taken_at": "N_i(-1)", "Sommerfeld_factor_at_300_K": 1.0}}, "hole_capture": {"reaction": "N_i(-1) + h⁺ → N_i(0)", "centre": "attractive", "energy_released_eV": {"HSE06": 4.02, "DD-r²SCAN": 4.27, "HISS": 4.59, "r²SCAN": 3.5}, "barrier_on_the_curves_eV": {"HSE06": "over 2.5", "DD-r²SCAN": "over 2.5", "HISS": "over 2.5", "r²SCAN": "over 2.5"}, "Marcus's_barrier_eV": {"HSE06": "over 2.5", "DD-r²SCAN": "over 2.5", "HISS": "over 2.5", "r²SCAN": "over 2.5"}, "emitted_light_eV": {"HSE06": 3.96, "DD-r²SCAN": 4.21, "HISS": 4.53, "r²SCAN": 3.44}, "its_width_at_0_K_eV": {"HSE06": 0.17, "DD-r²SCAN": 0.18, "HISS": 0.18, "r²SCAN": 0.17}, "absorbed_light_that_frees_the_carrier_eV": {"HSE06": 4.08, "DD-r²SCAN": 4.33, "HISS": 4.65, "r²SCAN": 3.55}, "doubts_on_the_cross_section": "In HSE06 the capture releases over three times its relaxation energy, where one vibration gives far too little, and other routes usually take over. An attractive centre often captures much faster through its hydrogen-like states.", "direct_multiphonon_cross_section_at_300_K_cm²": {"HSE06": "under 1e-24", "DD-r²SCAN": "under 1e-24", "HISS": "under 1e-24", "r²SCAN": "under 1e-24"}, "in_HSE06": {"coupling_eV_per_u½Å": 0.036, "coupling_taken_at": "N_i(0)", "Sommerfeld_factor_at_300_K": 16.0}}, "agreement_between_methods": {"the_level_lies": {"in the gap's upper half": "HSE06, DD-r²SCAN, HISS and r²SCAN"}, "the_lower_barrier_on_the_curves_is": {"neither, within 0.05 eV or both too high": "HSE06, DD-r²SCAN, HISS and r²SCAN"}, "the_electron's_capture_is": {"inverted": "HSE06, DD-r²SCAN, HISS and r²SCAN"}, "the_hole's_capture_is": {"inverted": "HSE06, DD-r²SCAN, HISS and r²SCAN"}, "range_of_λ_among_the_hybrids_as_percent_of_its_mean": 4}, "atoms_in_HSE06": {"orbital_that_takes_the_carrier": "By Löwdin's projections at x = 0.5 and one k-point, which can make like atoms differ, it has 67% on C1 (mostly p), and 3% on the half of the atoms that is furthest from the defect.", "bonds_and_near_distances_that_change_most_Å_from_0_to_-1": ["C6–C11 1.566 → 1.581", "C10–C7 1.566 → 1.581", "C1–C4 1.416 → 1.404", "C1–C5 1.416 → 1.404", "C8–C5 1.498 → 1.490", "C9–C5 1.498 → 1.490"], "columns": "atom | place at x = 0, in Å from the defect's middle | move to x = 1, in Å | moments at x = 0 and 1, in μB", "nearest_atoms": ["N1 | 0.00 0.00 0.00 | 0.00 0.00 0.00 | 0.06 0.00", "C1 | 0.00 -1.27 0.00 | 0.00 0.00 0.00 | 0.49 0.00", "C2 | -0.92 0.47 -0.92 | 0.01 0.01 0.01 | 0.04 0.00", "C3 | 0.92 0.47 0.92 | -0.01 0.01 -0.01 | 0.04 0.00", "C4 | -0.94 -1.77 0.94 | 0.01 0.00 -0.01 | 0.04 0.00", "C5 | 0.94 -1.77 -0.94 | -0.01 0.00 0.01 | 0.04 0.00", "C6 | -1.74 -0.63 -1.74 | 0.02 0.00 0.02 | 0.01 0.00", "C7 | 1.74 -0.63 1.74 | -0.02 0.00 -0.02 | 0.01 0.00", "C8 | 1.83 -2.53 -0.01 | 0.00 0.00 -0.01 | 0.03 0.00", "C9 | 0.01 -2.53 -1.83 | 0.01 0.00 0.00 | 0.03 0.00", "C10 | 2.66 0.24 2.65 | 0.00 0.00 0.00 | 0.00 0.00", "C11 | -2.65 0.24 -2.66 | 0.00 0.00 0.00 | 0.00 0.00"]}, "curves_in_HSE06": {"columns": "x | Q in u½Å | the cell's energy in eV above its own minimum, of N_i(0) | of N_i(-1). Brackets mark a point that the curve leaves out, as one charge's electrons are changing their state there or before it, and a dash one that wasn't obtained.", "points": ["-6.71 | -1.63 | 2.597 | 3.369", "-4.91 | -1.19 | 1.397 | 1.990", "-3.20 | -0.78 | 0.598 | 1.013", "-1.54 | -0.37 | 0.139 | 0.372", "0.00 | 0.00 | 0.000 | 0.058", "0.50 | 0.12 | 0.015 | 0.015", "1.00 | 0.24 | 0.059 | 0.000", "2.55 | 0.62 | 0.387 | 0.141", "4.20 | 1.02 | 1.052 | 0.602", "5.86 | 1.42 | 2.063 | 1.402", "7.60 | 1.84 | 3.487 | 2.603"]}, "host_crystal": {"primitive_cell_Å": ["0.0000 1.7799 -1.7799", "-1.7799 -1.7799 0.0000", "0.0000 1.7799 1.7799"], "supercell_matrix": [[-3, 0, 3], [-3, 0, -3], [-3, -6, -3]], "nearest_image_Å": 10.7, "means_over_directions_in_r²SCAN": {"optical_permittivity": 5.78, "static_permittivity": 5.78}, "masses_of_one_band_and_valley_in_HSE06": {"electron": {"density_of_states": 0.48, "harmonic_mean": 0.37}, "hole": {"density_of_states": 0.61, "harmonic_mean": 0.33}}}, "run_times": ["HSE06 relaxation and search for lower electronic states in our DFT code, 3 runs (217 atoms): 29 to 32 s each on one H100.", "HSE06 in our DFT code: both charges' relaxations, the points of both curves, and the searches for lower electronic states (217 atoms): 228 s on one H100.", "HSE06 relaxation of the perfect supercell, and band edges in the primitive cell, in our DFT code (216 atoms): 11 s on one H200.", "HSE06 electron–phonon couplings with the band edges in our DFT code (217 atoms): 128 s on one H100.", "DD-r²SCAN in our DFT code: both charges' relaxations, the points of both curves, and the searches for lower electronic states (217 atoms): 243 s on one H100.", "DD-r²SCAN relaxation of the perfect supercell, and band edges in the primitive cell, in our DFT code (216 atoms): 16 s on one H200.", "HISS in our DFT code: both charges' relaxations, the points of both curves, and the searches for lower electronic states (217 atoms): 209 s on one H100.", "HISS relaxation of the perfect supercell, and band edges in the primitive cell, in our DFT code (216 atoms): 32 s on one H200.", "r²SCAN in our DFT code: both charges' relaxations, the points of both curves, and the searches for lower electronic states (217 atoms): 1,027 s on 32 vCPUs (AMD EPYC 9755).", "r²SCAN relaxation of the perfect supercell, and band edges in the primitive cell, in our DFT code (216 atoms): 22 s on 32 vCPUs (AMD EPYC)."]}